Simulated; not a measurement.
{"formula": "Nd7O5(SeO3)4Cl3", "space_group": "P-1", "property": "refractive index and optical absorption", "method": {"name": "r²SCAN by independent particles, moved to HSE06's gap, without excitons, local fields, phonons or spin–orbit coupling", "program": "our DFT code", "known_error": "We have no test with 4f electrons held in the core, and in our tests on 54 other crystals with direct gaps over 1.2 eV, it missed the refractive index measured below the gap by 3% on average."}, "notes": ["The 4f electrons of Nd are held in the core, so every transition from or to them is missing, and the real crystal can absorb light below these onsets.", "Coordinates of k are in the reciprocal axes of the conventional cell.", "The remaining notes are on the crystal's structure and ground state.", "Nd is calculated as trivalent, with its 4f electrons held in the core, so their moment and levels are left out. Its PAW file is pslibrary's, regenerated with an added f projector that was set by agreement with VASP.", "The gap in r²SCAN is usually too narrow, but the 4f levels that are left out, above all Pr's and Tb's, can really lie inside a wide gap, and make the real one narrower still."], "structure": {"cell": {"a": 6.989, "b": 9.584, "c": 15.738, "alpha": 87.66, "beta": 81.86, "gamma": 83.81}, "sites": [["Nd", "2i", 0.1095, 0.1596, 0.3095], ["Nd", "2i", 0.1206, 0.9926, 0.8661], ["Nd", "2i", 0.1335, 0.8388, 0.4483], ["Nd", "2i", 0.3382, 0.6387, 0.7545], ["Nd", "2i", 0.3661, 0.9974, 0.6284], ["Nd", "2i", 0.3682, 0.1597, 0.045], ["Nd", "2i", 0.376, 0.8458, 0.1923], ["Se", "2i", 0.1464, 0.7127, 0.9979], ["Se", "2i", 0.14, 0.2832, 0.7331], ["Se", "2i", 0.1949, 0.4423, 0.1641], ["Se", "2i", 0.3768, 0.2897, 0.4604], ["Cl", "2i", 0.2106, 0.6101, 0.5855], ["Cl", "2i", 0.348, 0.4028, 0.8762], ["Cl", "2i", 0.3704, 0.6063, 0.3288], ["O", "2i", 0.0033, 0.3875, 0.2323], ["O", "2i", 0.0307, 0.1445, 0.9972], ["O", "2i", 0.0432, 0.7779, 0.1977], ["O", "2i", 0.0815, 0.9592, 0.5758], ["O", "2i", 0.1123, 0.2221, 0.6375], ["O", "2i", 0.1627, 0.2252, 0.4624], ["O", "2i", 0.1659, 0.3825, 0.069], ["O", "2i", 0.188, 0.0536, 0.1645], ["O", "2i", 0.1989, 0.869, 0.7381], ["O", "2i", 0.2495, 0.745, 0.8949], ["O", "2i", 0.3132, 0.9569, 0.3314], ["O", "2i", 0.3167, 0.781, 0.0458], ["O", "2i", 0.3132, 0.1482, 0.7559], ["O", "2i", 0.3689, 0.3131, 0.1915], ["O", "2i", 0.4188, 0.0331, 0.9161], ["O", "2i", 0.452, 0.2436, 0.3551], ["O", "2i", 0.4878, 0.8485, 0.4926]], "relaxed_in": "r²SCAN", "starting_structure": "a calculated one from the Materials Project"}, "values": {"refractive_index_at_long_wavelengths": 1.9, "electronic_permittivity": 3.62, "refractive_index_at_589_nm": 1.94, "refractive_index_at_589_nm_by_polarisation": {"at 13° from b": 1.88, "at 37° from a": 1.96, "at 26° from c": 1.97}, "birefringence_at_long_wavelengths": 0.083, "birefringence_at_589_nm": 0.089, "abbe_number": 40, "onset_of_direct_absorption_at_1_per_μm_eV": 5.53, "onset_above_band_gap_eV": 0.13, "onset_of_direct_absorption_at_10_per_μm_eV": 6.02, "direct_absorption_at_589_nm_per_μm": 0, "efficiency_of_an_ideal_solar_cell_0.5_μm_thick_by_direct_absorption_percent": 0.0}, "ground_state": {"method": "r²SCAN", "program": "our DFT code", "energy_above_hull_meV_per_atom": 0, "magnetic_order_without_4f_moments": "none"}, "notes_on_the_results": {"notes": ["Every transition is moved up by 1.02 eV, which makes the least direct gap 5.41 eV, as in HSE06. That is also its band gap, to within 0.02 eV.", "The transition across r²SCAN's least direct gap, at the zone-boundary point k = (0.5, 0.5, 0), is forbidden or nearly so: its Kane energy 2|p|²/m is under 0.01 eV. The first transition at that point whose mean Kane energy is 1 eV or more lies 1.00 eV higher.", "Some polarisation reaches 1 per μm at 5.50 eV, and at 5.60 eV all of them do, a spread of 0.10 eV. The first polarisation lies at 38° from c and the last at 47° from a, 75° apart.", "Up to 12 eV, the mean ε₂, smoothed by 0.1 eV, has a peak of 5.2 at 9.3 eV.", "The onsets share the error of HSE06's gap. In our tests on crystals other than halides to which it gave 4 to 6 eV, HSE06 missed 14 measured band gaps by 0.4 eV on average, nearly always too narrow, and 28 edges of absorption by as much, either way."]}, "run_times": {"this_property": ["Our DFT code, HSE06 single point with band energies (62 atoms, 6 k-points, bands at 7 k-points): 17 min on 32 vCPUs (Intel Xeon).", "Our DFT code, r²SCAN single point with independent-particle optics (62 atoms, 24 k-points, 12-point k-mesh for the optics, 542 bands, k·p interpolation between the k-points): 2.1 min on 16 vCPUs (AMD EPYC).", "Our DFT code, r²SCAN single point with independent-particle optics (62 atoms, 24 k-points, 1 k-point for the optics, 184 empty bands): 2.2 min on 16 vCPUs (Intel Xeon).", "Together these used 10 vCPU-hours."]}}